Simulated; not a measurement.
{"formula": "Na2Cu2Zr3S8", "space_group": "C2/m", "property": "electric field gradients and quadrupole couplings", "method": {"name": "r²SCAN", "program": "dft", "known_error": "In our tests on 74 crystals, 83 quadrupole couplings of various elements lay typically 10% from the measured ones, and within 25% four times in five, though small ones can be far off."}, "notes": ["The gradients are for atoms at rest. Vzz is the tensor's principal value of largest size. A coupling is the size of eQVzz/h, for the isotope's tabulated quadrupole moment Q (Stone, IAEA, INDC(NDS)-0833, 2021). A site's number counts its element's sites in the structure's order.", "The remaining notes are on the crystal's structure and ground state.", "r²SCAN puts Cu's and Ag's filled d levels too high, so such a compound's gap is typically 0.6 to 1.1 eV too narrow, and can close."], "caution": "Some of these results are doubtful; see the notes after them.", "values": {"sites": {"Na": {"Vzz_1e21_V_per_m2": -0.053, "asymmetry": 0.99, "isotope": "23Na", "quadrupole_coupling_size_MHz": 0.133, "highest_NQR_line_MHz": 0.077}, "Cu": {"Vzz_1e21_V_per_m2": -0.71, "asymmetry": 0.76, "Vzz_axis": "at 36° to its shortest bond (to S)", "isotope": "63Cu", "quadrupole_coupling_size_MHz": 3.76, "highest_NQR_line_MHz": 2.05}, "Zr1": {"Vzz_1e21_V_per_m2": 4.73, "asymmetry": 0.0, "isotope": "91Zr", "quadrupole_coupling_size_MHz": 20.1, "highest_NQR_line_MHz": 6.04}, "Zr2": {"Vzz_1e21_V_per_m2": 1.92, "asymmetry": 0.16, "isotope": "91Zr", "quadrupole_coupling_size_MHz": 8.17, "highest_NQR_line_MHz": 2.44}, "S1": {"Vzz_1e21_V_per_m2": 1.84, "asymmetry": 0.76, "isotope": "33S", "quadrupole_coupling_size_MHz": 3.09, "highest_NQR_line_MHz": 1.68}, "S2": {"Vzz_1e21_V_per_m2": -0.39, "asymmetry": 0.17, "isotope": "33S", "quadrupole_coupling_size_MHz": 0.652, "highest_NQR_line_MHz": 0.328}, "S3": {"Vzz_1e21_V_per_m2": 3.87, "asymmetry": 0.16, "isotope": "33S", "quadrupole_coupling_size_MHz": 6.5, "highest_NQR_line_MHz": 3.26}, "S4": {"Vzz_1e21_V_per_m2": 5.37, "asymmetry": 0.18, "isotope": "33S", "quadrupole_coupling_size_MHz": 9.0, "highest_NQR_line_MHz": 4.53}}}, "structure": {"cell": {"a": 13.139, "b": 3.698, "c": 13.569, "beta": 110.53}, "sites": [["Na", "4i", 0.1603, 0, 0.789], ["Cu", "4i", 0.4464, 0, 0.8046], ["Zr", "2a", 0, 0, 0], ["Zr", "4i", 0.1584, 0, 0.3795], ["S", "4i", 0.1573, 0, 0.1863], ["S", "4i", 0.1942, 0, 0.5786], ["S", "4i", 0.3951, 0, 0.0564], ["S", "4i", 0.4841, 0, 0.6533]], "relaxed_in": "r²SCAN", "starting_structure": "a guess, made by putting other elements into another crystal's structure, and relaxing or resizing it with learned potentials"}, "ground_state": {"method": "r²SCAN", "program": "dft", "energy_above_hull_meV_per_atom": 0, "magnetic_order": "none"}, "notes_on_the_results": {"notes": ["By Löwdin's projections, Cu's d orbitals hold 9.71 electrons, and dxy + dx²−y² − (dxz + dyz)/2 − dz² is −0.01, with z along the axis of Vzz. These counts move charge from anions to cations, so they compare only between sites with like neighbours, and to about 0.03 electron. A positive imbalance makes Vzz more positive, but uneven p orbitals, which aren't counted, often outweigh it.", "Where the asymmetry is near 1, Vzz's sign and axis say little."]}, "run_times": {"this_property": ["r²SCAN single point with electric field gradients (15 atoms, 144 k-points): 21 s on 16 vCPUs (Intel Xeon).", "r²SCAN single point (15 atoms, 144 k-points): 11 s on 16 vCPUs (Intel Xeon).", "Together these used 8.5 vCPU-minutes."]}}